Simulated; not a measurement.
{"formula": "Ba3SrZn4", "space_group": "P4/mmm", "property": "optical response and colour of a metal", "method": {"name": "r²SCAN", "program": "dft", "known_error": "In our tests on 21 metals, its reflectance near 633 nm missed the measured one by 4 percentage points in the median, but by 19 to 28 in copper, TiN and AuAl₂, and in an earlier test by 38 in VN."}, "notes": ["The spectrum is that of independent particles, without local fields or spin–orbit coupling. The free electrons' damping isn't calculated, but taken as 0.1 eV. The transitions between bands are smeared by 0.1 eV, and their lifetimes, which would smooth peaks and dips, are left out.", "A reflectance is a flat surface's at normal incidence, and the colour is that of its mirror reflection in daylight. They and ε are means over polarisations. The film is free-standing and has that mean ε, and the sunlight is AM1.5G. The sphere is far smaller than the wavelength, and a value for a range is a mean over photon energy. The dip is the lowest clear local minimum from 390 to 750 nm, and its place is only rough.", "The lowest plasmon is taken as the first energy at which ε₁ rises through zero with an ε₂ under 2, or under 5 if that zero is sharp. The strongest peak of energy loss can lie far higher. Over 8 eV ε₁ often grazes zero, so the plasmon can be many eV wide, and another zero could have counted. Its energy hasn't been tested against measurement."], "structure": {"cell": {"a": 4.025, "c": 16.121}, "sites": [["Ba", "1a", 0, 0, 0], ["Ba", "2g", 0, 0, 0.2552], ["Sr", "1b", 0, 0, 0.5], ["Zn", "2h", 0.5, 0.5, 0.1264], ["Zn", "2h", 0.5, 0.5, 0.3868]], "relaxed_in": "r²SCAN", "starting_structure": "a calculated one from the Alexandria database"}, "values": {"unscreened_plasma_energy_of_free_electrons_eV": 4.37, "least_unscreened_plasma_energy_over_polarisations_eV": 3.87, "polarisation_of_plasmon_and_onset": "across c", "lowest_plasmon_eV": 8.64, "interband_onset_eV": null, "reflectance_percent": {"450 nm": 65, "550 nm": 59, "633 nm": 55, "650 nm": 54}, "permittivity_at_633_nm": {"ε1": -4.7, "ε2": 12}, "dip_in_reflectance": {"wavelength_nm": 660, "reflectance_percent": 54}, "interband_ε2": {"0.5 eV": 48, "0.75 eV": 33, "1 eV": 28, "1.25 eV": 16, "1.5 eV": 10, "2 eV": 12, "3 eV": 3.2, "5 eV": 3.0}, "plasmonic_quality_−ε1/ε2_at_633_nm": 0.38, "colour_CIELAB": {"L*": 82, "a*": -2, "b*": -5, "C*": 5}, "sunlight_absorbed_by_an_opaque_piece_percent": 34, "daylight_through_a_10_nm_film_percent": 35, "width_of_hyperbolic_range_eV": 0.0, "absorption_of_a_small_sphere_in_water_um2_per_um3": {"400 to 700 nm": 39, "700 to 1350 nm": 7.6}, "mean_interband_ε2_from_800_to_2500_nm": 25}, "ground_state": {"method": "r²SCAN", "program": "dft", "energy_above_hull_meV_per_atom": 38, "magnetic_order": "none"}, "notes_on_the_results": {"notes": ["The free electrons' plasma energy is 4.37 eV (4.6 across c and 3.9 along c). The plasmon is given for light polarised across c, where the crystal conducts best. That polarisation's ε₁ first rises through zero at 3.63 eV, but with an ε₂ of 3.0 that is too damped to count as a plasmon. With such a loss a zero counts only if its width is under a fifth of its energy, and this one's width is 0.86 eV. The lowest zero that is sharp, or has little loss, is the plasmon at 8.64 eV.", "Up to 8 eV, the mean ε₂ of the transitions between bands has a local peak of 6.6 at 4.3 eV. For light polarised across c, the ε₂ of the transitions between bands is already over 1 at 0.3 eV, the lowest energy that is looked at, so no onset is given. A clear window, in which it stays under 1 just above the plasmon, is looked for only where the plasmon lies under 5 eV.", "Between 0.5 and 5 eV, a small sphere of it in water absorbs with its most prominent peak at 3.09 eV, where its cross-section for each volume is 105 μm² per μm³ and ε is −3.3 + 3.0i for the polarisation that absorbs most. By 5 eV that cross-section has risen further, to 162. The sphere's plasmon needs ε₁ near −3.5 and a small ε₂.", "From 3.90 eV to 4.19 eV, ε₁ is negative for one polarisation and positive for another, and that is the widest of several such stretches. But to count as hyperbolic it has to be larger in size than ε₂ in both, and no such range is 0.05 eV wide. Within that stretch it comes nearest at 4.10 eV, where ε is 0.56 + 6.1i across c and −0.52 + 6.0i along c."]}, "run_times": {"this_property": ["r²SCAN single point with independent-particle optics (8 atoms, 256 k-points, 128-point k-mesh for the optics, 138 bands, k·p interpolation between the k-points): 88 s on 4 vCPUs (AMD EPYC)."]}}